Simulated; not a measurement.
{"fragment": "SiH3CH3", "formula": "SiCH6", "covered_by": "(Cp)*, 3 in the cell, or 1.9 a nm²", "abbreviations": {"Cp": "cyclopentadienyl, C5H5"}, "face": "NiSi(111)", "about": "Part of a network of reactions for the thermal atomic layer deposition of NiSi on itself. The slab was cut from the crystal at rev-vdW-DF2's lattice (a = 5.156, b = 3.364, c = 5.600 Å), and is 8.2 Å thick, with its lowest 57% of atoms held and Ni and Si outermost. In rev-vdW-DF2 it had the lowest surface energy, by only 1 to 3%, of 39 endings of 9 low-index faces that aren't polar, each in its smallest cell, at chemical potentials midway between those of the film's equilibria with its two neighbouring solids. In rev-vdW-DF2's tests of this slab with Cl, CO and an adatom, a finer k-mesh than the energies' moved an energy of adsorption by up to 0.01 eV (0.8%), a wider cell (where the site was the same) by 0.009 eV (0.7%), and more held layers by 0.03 eV (2.3%), where the percentages are of those energies' mean size.", "method": "Plane-wave PAW DFT in our DFT code. rev-vdW-DF2 made the structures and vibrations, from starts that learned potentials proposed, and r²SCAN+rVV10, optB88-vdW and RPBE are single points on those structures. optB88-vdW is close kin to rev-vdW-DF2, so their agreement shows little. RPBE has no dispersion, so it binds large fragments too weakly, to the slab and to each other. A star marks what is adsorbed. Energies are electronic, with no zero-point energy unless they say so. PET-MAD ran with D3 dispersion. The slab is Ni56Si64, with its lowest 68 atoms held, in a cell of 1.54 nm² by 27.5 Å, with a dipole correction. Its k-mesh is 2×2 shifted for structures and 3×3 shifted for energies, which are extrapolated from a Gaussian smearing of 0.2 eV. Each energy had a search for lower electronic states. rev-vdW-DF2's also tested for a magnet, and the other methods have spin only where it found one. In a bond or a structure the slab's atoms are marked (s) and the layer's (l), and z is from the slab's highest atom under the layer alone. Atoms count as bonded within 1.22 times the sum of their covalent radii plus 0.1 Å, and hollows of different stacking aren't told apart. Wavenumbers are with the slab held still, so by the reduced mass the stretch of a bond to one of its atoms is too low, by up to about half where that atom is much the lighter. The layer is held still too, so the stretch of a heavy atom's bond to one of its light atoms can be several times too low. The layer's copies are spectators, and whatever the equation names is added to them. Every structure has that same count, which stay whole on the slab but are arranged anew, and its energy is taken against the layer alone, as its own search arranged it, which needn't be the lowest way. What is added can squeeze the spectators into the rest of a small cell, which can cost more than on a wide face at this coverage. Only a metal atom that is added, bare or in a complex, may bond to spectators, and not if one of its ligands is their like. Any other bond to one counts as another species, and so as another step. Whether such a layer would form, or last at a process's temperature, isn't tested here.", "the_layer_alone_in_rev-vdW-DF2": {"copies_by_their_bonds": {"C to 1 Si (×3)": 3}}, "known_errors": ["Against 9 binding energies of H, O and small molecules on Ru, Rh and Ir, derived from measurements, the mean absolute error was 0.33 eV (29% of the mean size) in rev-vdW-DF2, 0.49 (43%) in r²SCAN+rVV10, 0.33 (29%) in optB88-vdW and 0.29 (25%) in RPBE. In rev-vdW-DF2, all of them were too strong. RPBE's error is mostly that of NH₃ and two alkanes, which it binds too weakly or not at all. In rev-vdW-DF2, 7 differences between them of over 0.2 eV (0.61 on average) were 25% off, and 100% had the right sign. So rev-vdW-DF2 missed our pass mark (0.2 eV and 25%, with differences under 50% off and 85% right in sign). Trends between faces are barely tested. No measured case had a halogen, a precursor or a large ligand, or was on Mo or a compound.", "That check is of clean faces. Among spectators only two values were checked, water's binding among O on Ru and CO's barrier to burning among O on Rh (with 0.44 of a layer, against the measured 0.5), and the mean absolute error was 0.18 eV (20% of the mean size) in rev-vdW-DF2, 0.33 (37%) in r²SCAN+rVV10, 0.18 (21%) in optB88-vdW and 0.27 (30%) in RPBE. These are too few for a pass.", "A lower arrangement may exist. A fragment that is no step's reactant has seldom had such a start.", "Of 161 random states and tops on covered faces, a search twice as long from another seed found one lower by over 0.1 eV for 29 (18%), by 1.12 eV at most, and only a higher one for 25. It found one for 1 of the 2 that had none.", "In 14 random cases with no spin in the narrower cells, VASP's r²SCAN+rVV10 gave the saddles' heights over their two ends within 0.008 eV of this program's on average (1.0% of their mean size), and 0.04 eV at worst."], "search": "The learned potential PET-MAD relaxed 112 starts, and then 64 changes to the lowest. The starts brought the free molecule down onto the layer or into a hole in it, or took its poses from the clean face, so a lower form may lie behind a barrier. Another learned potential relaxed the lowest again. DFT relaxed 5 of the proposed structures.", "reaction": "SiH3CH3(g) → SiH3CH3*", "its_energy_eV": {"covered": {"rev-vdW-DF2": -0.37, "r²SCAN+rVV10": -0.34, "optB88-vdW": -0.52, "RPBE": 0.09, "range": "0.61 eV, 185% of their mean size (0.18 eV without RPBE)", "signs": "differ, but only by RPBE's"}, "clean": {"rev-vdW-DF2": -0.38, "r²SCAN+rVV10": -0.42, "optB88-vdW": -0.42, "RPBE": 0.15}}, "rise_from_the_clean_face_eV": {"rev-vdW-DF2": 0.01, "r²SCAN+rVV10": 0.07, "optB88-vdW": -0.11, "RPBE": -0.05, "range": "0.18 eV, of values near zero (0.18 eV without RPBE)", "signs": "differ"}, "in_rev-vdW-DF2": {"bonded": "it lies clear of the slab", "bonded_on_the_clean_face": "no bond to the slab", "bonds_to_the_slab_Å": "none, and the nearest contact is 2.99 Å", "own_bonds_Å": {"C1–H2": 1.1, "C1–H3": 1.1, "C1–H4": 1.1, "C1–Si5": 1.88, "Si5–H6": 1.5, "Si5–H7": 1.49, "Si5–H8": 1.5}, "bader_charge_e": -0.03, "bader_charges_e": {"C1": -0.72, "H2": 0.01, "H3": 0.02, "H4": 0.02, "Si5": 2.66, "H6": -0.67, "H7": -0.67, "H8": -0.67}, "work_function_eV": {"the_layer_alone": 3.72, "with_it": 3.88}, "wavenumbers_cm-1": "30 46 59 65 78 101 195 509 513 681 852 854 907 920 926 1237 1399 1404 2136 2141 2150 2930 3003 3020", "to_the_nearest_spectators_Å": ["H6–H(l) 2.38", "H7–H(l) 2.46", "H6–H(l) 2.54"], "structure_Å": "C1 0.00 0.00 3.42; H2 0.07 0.96 3.95; H3 0.72 -0.70 3.88; H4 0.30 0.15 2.38; Si5 -1.75 -0.68 3.53; H6 -2.72 0.23 2.86; H7 -1.85 -2.03 2.89; H8 -2.16 -0.82 4.97; H(l) -1.90 2.38 2.26; H(l) -3.89 -3.33 2.41; H(l) -5.26 0.45 2.97"}, "notes": ["Some of the clean face's values are from a cell of another width."], "doubts": ["Some of these results are doubtful; see the notes after them."], "notes_on_the_results": {"doubts": ["In rev-vdW-DF2 1 of 5 starts of SiH3CH3* didn't stay as they were. The lowest of those became SiH2CH3* + H*, 0.06 eV below the given state, which may be short-lived."]}, "run_times": ["a search for a fragment's layers with the learned potential PET-MAD (200 atoms): 3,803 s on 16 vCPUs (AMD EPYC).", "anneals by molecular dynamics, and relaxations with a learned potential, and not DFT (150 atoms): 98 s on one shared H100.", "relaxations with a learned potential, and not DFT, 2 runs (150 to 158 atoms): 2 s each on one shared H100.", "rev-vdW-DF2 relaxation of a slab in our DFT code, 9 runs (150 to 158 atoms): 101 to 1,857 s each on 16 vCPUs (AMD EPYC, Intel Xeon).", "rev-vdW-DF2 single point on a slab in our DFT code, with a search for lower electronic states, 3 runs (150 to 158 atoms): 179 to 1,213 s each on 16 vCPUs (AMD EPYC, Intel Xeon).", "a search for a fragment's poses with the learned potential PET-MAD (128 atoms): 429 s on 16 vCPUs (Intel Xeon).", "a search for a fragment's poses among spectators with the learned potential PET-MAD (158 atoms): 1,236 s on 16 vCPUs (Intel Xeon).", "r²SCAN+rVV10 single point on a slab in our DFT code, with a search for lower electronic states, 2 runs (150 to 158 atoms): 307 to 443 s each on 16 vCPUs (AMD EPYC, Intel Xeon).", "optB88-vdW single point on a slab in our DFT code, with a search for lower electronic states, 2 runs (150 to 158 atoms): 88 to 92 s each on 16 vCPUs (AMD EPYC).", "RPBE single point on a slab in our DFT code, with a search for lower electronic states, 2 runs (150 to 158 atoms): 64 to 72 s each on 16 vCPUs (AMD EPYC).", "rev-vdW-DF2 force constants of an adsorbate by finite differences in our DFT code, 2 runs (158 atoms): 686 to 863 s each on 16 vCPUs (AMD EPYC, Intel Xeon)."]}